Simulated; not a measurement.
{"formula": "Y4Fe3C5", "space_group": "C2/m", "property": "orbital make-up of the electronic states", "method": {"name": "r²SCAN, with Löwdin's projections of the states", "program": "our DFT code", "known_error": "In our tests on 61 crystals, our DFT code and VASP agreed within 0.05 eV on a centre and 1 point on a share nine times in ten, but another choice of orbitals often changes a share by 10 to 60% of itself, and typically moves a centre by 0.1 eV, or by 0.3 for an early metal's d and 0.7 for a metal's p."}, "notes": ["Our DFT code projects the states on free atoms' orbitals, made orthogonal by Löwdin's method, and our own script averages over energy, so counts and shares are approximate.", "A shell's centre is the mean energy of the middle 80% of its filled states, over all its element's atoms, and its marks are the means around their 10% and 90% points. Its count includes its share of the bonds, so a formally empty shell has one too.", "Energies are from the Fermi level, and states are counted down to −12 eV, or −17 for Y 4d and C 2p. A shell may have gaps between its marks, so its centre is a mean and needn't be a level. Weight in a distant band can pull a mark far out, and the centre too.", "Densities of states are of both spins, and are converged to about 5%, except beside narrow peaks and in dips. Those at the Fermi level are averaged over about 0.1 eV, so beside a steep edge they take in its tail.", "The rest of the states lies in shells that aren't named, such as most elements' outer s, or in no orbital, as between the atoms. Most metals' empty p shells aren't projected on, so their neighbours' counts and shares take in part of that weight.", "The d shell of Y is wide enough to take in part of the neighbours' states, so its weight in the filled states and at the Fermi level can be too high.", "The remaining notes are on the crystal's structure and ground state.", "r²SCAN puts the magnetic metals Cr, Fe and Co too low in energy beside many of their compounds, so one that has been made can seem unstable, most of all where that element is among its competing phases.", "r²SCAN can give a metal moments that are too large, or that the real one lacks, and can choose the wrong order."], "structure": {"cell": {"a": 11.281, "b": 3.723, "c": 9.527, "beta": 114.4}, "sites": [["Y", "4i", 0.1076, 0, 0.4027], ["Y", "4i", 0.2549, 0, 0.8303], ["Fe", "2a", 0, 0, 0], ["Fe", "4i", 0.4559, 0, 0.1671], ["C", "2b", 0, 0.5, 0], ["C", "4i", 0.3131, 0, 0.3874], ["C", "4i", 0.3969, 0, 0.3186]], "relaxed_in": "r²SCAN", "starting_structure": "a calculated one from the Alexandria database"}, "values": {"filled_shells": {"Y 4d": {"electrons_per_atom": 2.0, "centre_eV": -2.69, "lower_mark_eV": -8.0, "upper_mark_eV": -0.5}, "Fe 3d": {"electrons_per_atom": 6.7, "centre_eV": -2.34, "lower_mark_eV": -4.7, "upper_mark_eV": -0.7}, "C 2p": {"electrons_per_atom": 3.3, "centre_eV": -4.67, "lower_mark_eV": -8.6, "upper_mark_eV": -1.5}}, "states_at_the_fermi_level_per_eV_per_atom": 0.34, "mean_states_per_eV_per_atom_in_ranges_from_the_fermi_level": {"−1.5 to 0 eV": 0.63, "−0.3 to 0 eV": 0.34, "0 to 0.3 eV": 0.42, "0 to 1.5 eV": 0.52}, "shares_at_the_fermi_level_percent": {"Y 4d": 37, "Fe 3d": 34, "C 2p": 20, "the rest": 9}, "states_at_the_fermi_level_per_eV_per_atom_of_its_element": {"Y 4d": 0.38, "Fe 3d": 0.47, "C 2p": 0.17}}, "ground_state": {"method": "r²SCAN", "program": "our DFT code", "energy_above_hull_meV_per_atom": 95, "magnetic_order": "antiferromagnetic"}, "notes_on_the_results": {"notes": ["Within 1.5 eV of the Fermi level the density of states, per eV and atom and averaged over about 0.1 eV, is highest (0.86) at −1.45 eV. Within 1.5 eV of the Fermi level it is lowest (0.33) at −0.20 eV."]}, "run_times": {"this_property": ["Our DFT code, r²SCAN single point with density of states (24 atoms, 400 k-points, 1,944-point k-mesh for the density of states, spin-polarised): 4.3 min on 16 vCPUs (AMD EPYC)."]}}